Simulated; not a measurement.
{"formula": "KBiGeS4", "space_group": "P2_1/c", "property": "effective masses", "method": {"name": "r²SCAN+rVV10 without spin–orbit coupling or phonons, as the bare bands' conductivity masses, averaged over each edge's carriers at 300 K", "program": "The DFT code and BoltzTraP2 26.3.1", "known_error": "Without spin–orbit coupling, masses in compounds of Tl, Pb, Bi, Po or At can be far off, and in our tests on two lead chalcogenides were about four times the measured ones or more."}, "notes": ["A carrier's mass is the harmonic mean over directions.", "The distance to the next band is the least at one k-point, among the states within 0.1 eV of the edge.", "Spin–orbit coupling on its heavy atoms can change the masses markedly.", "Coordinates of k are in the reciprocal axes of the conventional cell.", "The remaining notes are on the crystal's structure and ground state.", "Without spin–orbit coupling, the gap in r²SCAN+rVV10 of a compound of Pb, Bi or Po can be far wider than the real one, as it is in PbTe and Bi₂Te₃.", "With spin–orbit coupling a gap in r²SCAN+rVV10 is usually too narrow, so it needn't be nearer the real one than the gap without."], "structure": {"cell": {"a": 6.587, "b": 6.751, "c": 17.085, "beta": 107.78}, "sites": [["K", "4e", 0.2266, 0.2486, 0.4655], ["Bi", "4e", 0.2627, 0.2012, 0.2184], ["Ge", "4e", 0.2906, 0.7335, 0.8448], ["S", "4e", 0.08, 0.7487, 0.4226], ["S", "4e", 0.0873, 0.6775, 0.7156], ["S", "4e", 0.4788, 0.5108, 0.1303], ["S", "4e", 0.5043, 0.0011, 0.1394]], "relaxed_in": "r²SCAN+rVV10", "starting_structure": "a measured one from the Crystallography Open Database"}, "values": {"electron_mass_mₑ": 0.63, "electron_masses_by_direction_mₑ": {"at 8° from a": 0.39, "along b": 0.51, "at 8° from the normal to the ab plane": 4.6}, "electron_density_of_states_mass_mₑ": 0.9, "effective_density_of_conduction_states_at_300_K_per_cm3": 2.1e+19, "conduction_bottom_at": "zone-boundary point k = (0.5, 0, 0)", "distance_to_the_next_conduction_band_eV": 0.0, "hole_mass_mₑ": 2.3, "hole_masses_by_direction_mₑ": {"along b": 1.2, "at 31° from [101]": 3.2, "at 18° from [10−1]": 7.0}, "hole_density_of_states_mass_mₑ": 5.6, "effective_density_of_valence_states_at_300_K_per_cm3": 3.3e+20, "valence_top_at": "near k = (0.12, 0.19, −0.2)", "distance_to_the_next_valence_band_eV": 0.0}, "ground_state": {"method": "r²SCAN+rVV10", "program": "dft", "energy_above_hull_meV_per_atom": 0, "magnetic_order": "none"}, "run_times": {"this_property": ["r²SCAN+rVV10 single point with band energies, 7 runs (28 atoms, 18 k-points): from 10 s (bands at 1 k-point) to 97 s (bands at 320 k-points) on 16 vCPUs (AMD EPYC), summing to 7.0 min.", "BoltzTraP2, band interpolation and Boltzmann transport (28 atoms, 11 bands, 698 irreducible k-points): 20 s on 4 vCPUs (AMD EPYC).", "Together these used 1.9 vCPU-hours."]}}